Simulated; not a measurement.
{"formula": "Na4Ga3Ge3O12I", "space_group": "P-43n", "property": "effective masses", "method": {"name": "r²SCAN without spin–orbit coupling or phonons, as the bare bands' conductivity masses, averaged over each edge's carriers at 300 K", "program": "The DFT code and BoltzTraP2 26.3.1", "known_error": "We have no test on bands as narrow as its holes', whose masses depend strongly on the functional, and whose real carriers often hop as small polarons, while in our tests the electrons' masses of 12 semiconductors were 8% off HSE06's."}, "notes": ["The distance to the next band is the least at one k-point, among the states within 0.1 eV of the edge.", "A density-of-states mass gives the effective density of states at 300 K, and can lie under the conductivity mass where a band isn't parabolic.", "Spin–orbit coupling on its heavy atoms can change the masses markedly.", "Values are capped at 50 mₑ. A heavier mass is only rough, and the interpolation's noise can make it far too light.", "The remaining notes are on the crystal's structure and ground state.", "The gap in r²SCAN is typically 20 to 30% too narrow, by our tests.", "With spin–orbit coupling a gap in r²SCAN is usually too narrow, so it needn't be nearer the real one than the gap without."], "caution": "The crystal's structure or ground state is in some doubt; see the notes after the results.", "values": {"electron_mass_mₑ": 0.43, "electron_density_of_states_mass_mₑ": 0.42, "effective_density_of_conduction_states_at_300_K_per_cm3": 6.9e+18, "conduction_bottom_at": "Γ", "distance_to_the_next_conduction_band_eV": 1.7, "hole_mass_mₑ": "over 50", "hole_density_of_states_mass_mₑ": 39, "effective_density_of_valence_states_at_300_K_per_cm3": 6.1e+21, "valence_top_at": "M", "distance_to_the_next_valence_band_eV": 0.0}, "structure": {"cell": {"a": 9.261}, "sites": [["Na", "8e", 0.1888, 0.1888, 0.1888], ["Ga", "6c", 0.25, 0.5, 0], ["Ge", "6d", 0.25, 0, 0.5], ["O", "24i", 0.0729, 0.3584, 0.6484], ["I", "2a", 0, 0, 0]], "relaxed_in": "r²SCAN", "starting_structure": "a calculated one from the Materials Cloud three-dimensional crystals database, as copied in the data set Massive Atomic Diversity"}, "ground_state": {"method": "r²SCAN", "program": "dft", "energy_above_hull_meV_per_atom": 0, "magnetic_order": "none"}, "notes_on_the_results": {"notes": ["The valence band comes within 0.02 eV of its top at Γ too.", "Holes, whose edge lies at M: 66 mₑ in all directions. Their band comes within 0.02 eV of that edge at Γ, where the gap counts as direct. Their density-of-states mass, with all bands and valleys, is 38.9 mₑ. Two bands meet at the edge, to within 5 meV.", "The interpolation failed our checks on a uniform k-mesh of 125 points, so these masses are from one of 256, with any finer points near the band edges.", "The remaining notes are on the crystal's structure and ground state.", "The ground state's band edges weren't searched for again with spin–orbit coupling, so its gap with that may be too wide."]}, "run_times": {"this_property": ["r²SCAN single point with band energies, 11 runs (46 atoms, 3×3×3 k-mesh): from 17 s (bands at 10 k-points) to 6.1 min (bands at 320 k-points) on 16 vCPUs (AMD EPYC), summing to 25 min.", "BoltzTraP2, band interpolation and Boltzmann transport, 2 runs (46 atoms, 7 bands): 3 s (127 irreducible k-points) and 4 s (52 irreducible k-points) on 4 vCPUs (AMD EPYC).", "Together these used 6.7 vCPU-hours."]}}